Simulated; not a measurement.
{"material": "amorphous SiO₂/largely crystalline HfO₂ with an oxide layer of 75% Dy and 25% La", "family": "dipole layers between amorphous silica and largely crystalline hafnia", "design": {"dopant": "La", "codopant": "Dy", "share": 75}, "added_cations_1e14_per_cm2": {"Dy": 5.44, "La": 1.81}, "method": "Learned potentials made this structure. NEP89 quenched the two films, and PET-MAD relaxed them, and then, with every mass set to 25 u, melted the middle of the stack at 5000 K, held it at 3200 K for 4.5 ps, cooled it to 1400 K in 9 ps and then to 100 K, and relaxed it. r²SCAN in our DFT code at 500 eV (PAW, Γ point, dipole correction) then relaxed it for up to 12 steps, towards 0.12 eV/Å. Atoms tagged 0 stayed where the potentials put them, and those tagged 2 moved as one body. The undoped stacks' and crystalline oxides' values were calculated beforehand in our DFT code, with the same PAW files. A threshold shift is the vacuum step of a blank, which is the same stack with a layer of HfO₂, less this stack's. The learned potential is poor for open 4f shells, so it melted Y in place of Dy, and only the DFT relaxation tells the two apart. There Dy is trivalent, with its 4f electrons held in the core, so their levels are left out of the gap.", "check_against_measurements": "This method missed its check: for six elements, differences between mean shifts were 0.32 V off, where 0.25 was allowed and predicting no change gives 0.44. That supports a large change's direction, and not its size. The other quantities are unchecked. Measured with Dy alone, in other stacks: about −0.25 V from a 1 nm cap, of which an unknown share reached the interface (Van Elshocht et al., Journal of Vacuum Science and Technology B 27, 209, 2009).", "limits": "There is no silicon channel, gate metal or fixed charge, and the layer was put at the interface by hand. The potentials have no explicit long-range electrostatics. PET-MAD's energies favour large dipoles more than r²SCAN's do, so it probably exaggerates differences between layers. The slab's free faces can set its gap. The melt's height is fixed by an assumed volume for each oxide, which the added thickness mostly repeats.", "note": "This is one small glass. Its step scatters from glass to glass by 0.6 to 1.2 V, depending on the layer, so only the mean of many is a prediction. A state's shares are as our DFT code divides it among the atoms, and another division would give other shares.", "caution": "Some of these results are doubtful; see the notes after them.", "zero_of_the_shifts": "The blank only adds HfO₂ to HfO₂, which should shift nothing, yet its vacuum step lies 0.26 ± 0.05 V from that of the stack with no layer, for an unknown cause. So the zero of these shifts is unsure by about that much, and those from the blank were mostly more negative than the measured ones.", "threshold_shift_of_all_cells_V": {"mean": -0.403, "standard_error": 0.076, "cells": 128, "mean_from_the_stack_with_no_layer": -0.138}, "r2SCAN": {"vacuum_step_hafnia_less_silica_eV": -0.817, "slab_gap_eV": 4.32, "highest_filled_state_shares": {"O": 0.95, "Si": 0.0, "Hf": 0.04, "Dy": 0.0, "La": 0.0}, "lowest_empty_state_shares": {"O": 0.58, "Si": 0.03, "Hf": 0.16, "Dy": 0.16, "La": 0.08}, "threshold_shift_V": -0.354, "largest_force_left_eV_per_angstrom": 0.053, "dopants": {"Dy": {"effective_coordination_number": 4.85, "oxygen_bond_angstrom": 2.228, "share_of_its_oxygens_on_Si": 0.21, "share_of_its_oxygens_on_Hf": 0.79}, "La": {"effective_coordination_number": 5.96, "oxygen_bond_angstrom": 2.428, "share_of_its_oxygens_on_Si": 0.23, "share_of_its_oxygens_on_Hf": 0.77}}, "Si_O_Si_bridges": 44, "oxygens_on_one_Si": 8, "O_O_bonds": 0}, "structure_from_the_learned_potentials": {"cell_angstrom": [10.5, 10.5, 29.0], "elements": "O O O O O Si Si O O O O O O O Si O O Si O O O Si Si Si Si O O Si O O O Si O Si O O O O O O O Si O O O Si O Si O O Si Si O O Si O Si O O Si Si O O O Si O Si O O Si O Si Hf Hf Hf Hf Hf O O O O Hf O O Hf O Hf Hf Hf O O O O Hf O Hf O O O O O O O O O O O O O O O Hf Hf O Hf O Hf O O O Hf O Hf O O O O Hf O Hf O Hf Hf Hf O O O O O O O O O Hf O Dy Dy Dy La Dy O Dy O O Dy O O O O La O O O O", "tags": "11101111001111100001111010001011000001101101100001000001001011000110000121212121212221212211122211122221221121121221221211112211111121221221221111111111111111111111", "positions_angstrom": [[0.785, 0.77, 14.554], [2.49, 7.868, 10.53], [2.273, 4.491, 9.904], [6.349, 4.383, 5.662], [6.949, 9.022, 9.145], [0.394, 10.007, 13.616], [1.771, 4.103, 13.125], [5.364, 6.879, 12.143], [3.03, 7.819, 6.015], [0.044, 4.913, 8.393], [9.355, 8.554, 9.834], [2.917, 3.238, 12.218], [0.642, 8.64, 14.431], [7.193, 5.145, 11.29], [1.254, 0.475, 10.803], [4.617, 9.996, 6.183], [5.6, 1.878, 5.669], [1.66, 4.864, 8.449], [2.139, 3.711, 7.417], [6.273, 3.08, 12.564], [7.576, 7.75, 11.473], [6.211, 3.839, 11.181], [2.494, 8.928, 9.348], [7.954, 4.515, 5.927], [6.477, 6.586, 11.005], [3.749, 8.804, 8.364], [10.024, 2.492, 7.348], [2.183, 3.877, 5.796], [6.477, 2.852, 9.9], [4.959, 3.397, 7.742], [10.439, 0.233, 9.896], [10.206, 2.877, 11.282], [3.728, 3.622, 5.366], [8.817, 10.15, 6.063], [9.662, 0.844, 5.331], [1.021, 2.878, 5.201], [1.15, 9.013, 8.362], [4.735, 4.51, 10.87], [6.299, 6.63, 9.377], [2.187, 6.271, 7.854], [1.015, 3.003, 20.09], [3.392, 3.603, 10.694], [5.723, 0.973, 8.142], [7.709, 10.394, 11.247], [2.549, 10.432, 10.033], [6.803, 7.678, 8.214], [1.872, 5.429, 5.388], [10.202, 9.527, 8.845], [5.679, 7.827, 7.045], [2.262, 5.619, 13.157], [5.149, 3.364, 6.114], [10.038, 2.383, 5.721], [9.385, 9.998, 7.564], [8.171, 4.303, 7.542], [5.798, 0.552, 6.559], [3.923, 2.304, 9.848], [9.48, 3.697, 8.29], [8.848, 3.365, 5.181], [0.299, 3.997, 12.314], [4.233, 8.568, 6.85], [7.918, 9.0, 10.455], [9.437, 3.253, 9.881], [7.244, 10.468, 6.18], [8.555, 5.945, 5.41], [9.135, 7.288, 6.13], [1.092, 2.058, 10.973], [5.28, 2.333, 8.92], [8.223, 7.359, 7.488], [0.26, 7.228, 6.307], [1.817, 6.752, 6.343], [8.934, 8.699, 5.328], [8.322, 0.632, 12.573], [0.886, 1.352, 23.383], [5.13, 4.88, 19.61], [3.48, 3.102, 22.298], [10.235, 8.307, 19.676], [8.729, 6.602, 22.275], [3.759, 3.157, 20.202], [2.364, 4.851, 22.003], [6.184, 9.92, 19.549], [7.609, 4.853, 21.99], [10.398, 1.318, 19.727], [4.851, 3.106, 23.772], [7.293, 10.096, 23.808], [6.145, 1.35, 23.394], [8.997, 10.152, 20.106], [3.481, 6.604, 22.296], [6.782, 2.86, 14.495], [8.727, 10.102, 22.274], [2.038, 3.1, 23.819], [8.957, 8.301, 18.06], [1.142, 4.543, 18.09], [3.152, 10.271, 16.22], [6.146, 4.852, 23.392], [10.096, 3.102, 23.75], [0.89, 4.849, 23.385], [6.49, 1.485, 18.047], [8.987, 4.764, 18.102], [1.233, 1.485, 17.843], [4.89, 1.358, 21.813], [4.891, 8.352, 21.811], [7.294, 6.602, 23.806], [2.036, 6.602, 23.812], [3.68, 10.107, 20.111], [7.61, 8.351, 21.987], [10.138, 1.355, 21.793], [1.054, 8.523, 17.556], [8.942, 3.13, 20.123], [10.138, 8.356, 21.795], [3.794, 4.546, 18.061], [3.51, 6.613, 15.903], [6.147, 8.349, 23.39], [2.55, 10.224, 18.24], [7.294, 3.103, 23.808], [0.89, 8.353, 23.383], [3.759, 6.55, 20.138], [3.479, 10.105, 22.295], [4.85, 10.105, 23.767], [8.158, 2.841, 16.005], [2.035, 10.103, 23.816], [4.965, 8.342, 19.741], [8.937, 6.588, 20.133], [5.2, 1.342, 19.644], [6.269, 3.201, 19.857], [10.097, 6.603, 23.749], [4.85, 6.604, 23.771], [9.151, 1.59, 18.159], [4.16, 8.478, 15.77], [6.132, 6.765, 19.238], [2.407, 3.056, 18.661], [6.52, 5.001, 14.722], [10.266, 4.846, 19.671], [8.727, 3.103, 22.275], [7.687, 3.14, 18.313], [2.362, 1.354, 22.0], [10.138, 4.85, 21.797], [3.873, 8.543, 18.016], [2.365, 8.356, 22.002], [4.888, 4.857, 21.812], [3.724, 1.435, 18.288], [10.094, 10.108, 23.749], [7.609, 1.351, 21.997], [6.076, 7.925, 15.81], [10.055, 8.525, 16.159], [1.322, 10.218, 12.27], [3.225, 7.383, 12.463], [4.766, 4.769, 16.042], [7.093, 6.978, 14.181], [3.14, 1.271, 14.445], [7.865, 10.292, 18.144], [3.85, 8.944, 13.9], [10.101, 1.796, 16.135], [1.824, 3.282, 14.538], [9.166, 1.958, 12.132], [7.752, 6.462, 17.744], [4.96, 2.691, 15.232], [9.347, 9.991, 13.14], [7.348, 1.024, 13.778], [6.327, 4.661, 17.693], [2.374, 6.53, 18.054], [9.206, 10.265, 16.216], [0.88, 6.661, 19.747], [1.002, 10.062, 19.639], [8.745, 7.093, 15.634]]}, "structure_after_r2SCAN": {"cell_angstrom": [10.5, 10.5, 29.0], "elements": "O O O O O Si Si O O O O O O O Si O O Si O O O Si Si Si Si O O Si O O O Si O Si O O O O O O O Si O O O Si O Si O O Si Si O O Si O Si O O Si Si O O O Si O Si O O Si O Si Hf Hf Hf Hf Hf O O O O Hf O O Hf O Hf Hf Hf O O O O Hf O Hf O O O O O O O O O O O O O O O Hf Hf O Hf O Hf O O O Hf O Hf O O O O Hf O Hf O Hf Hf Hf O O O O O O O O O Hf O Dy Dy Dy La Dy O Dy O O Dy O O O O La O O O O", "tags": "11101111001111100001111010001011000001101101100001000001001011000110000121212121212221212211122211122221221121121221221211112211111121221221221111111111111111111111", "positions_angstrom": [[0.722, 0.89, 14.215], [2.454, 7.984, 10.544], [2.308, 4.514, 9.885], [6.349, 4.383, 5.662], [6.94, 9.039, 9.098], [0.396, 10.078, 13.341], [1.775, 4.156, 13.068], [5.22, 6.958, 12.038], [3.03, 7.819, 6.015], [0.044, 4.913, 8.393], [9.338, 8.605, 9.868], [2.928, 3.283, 12.169], [0.71, 8.707, 14.121], [7.174, 5.268, 11.257], [1.289, 0.585, 10.623], [4.617, 9.996, 6.183], [5.6, 1.878, 5.669], [1.66, 4.864, 8.449], [2.139, 3.711, 7.417], [6.396, 3.015, 12.295], [7.449, 7.846, 11.444], [6.281, 3.92, 11.022], [2.497, 8.988, 9.324], [7.954, 4.515, 5.927], [6.368, 6.661, 10.952], [3.749, 8.804, 8.364], [10.024, 2.492, 7.348], [2.183, 3.877, 5.796], [6.563, 2.967, 9.731], [4.959, 3.397, 7.742], [10.437, 0.304, 9.802], [10.218, 2.919, 11.236], [3.728, 3.622, 5.366], [8.817, 10.15, 6.063], [9.662, 0.844, 5.331], [1.021, 2.878, 5.201], [1.15, 9.013, 8.362], [4.78, 4.558, 10.801], [6.239, 6.64, 9.332], [2.187, 6.271, 7.854], [0.716, 3.138, 19.563], [3.442, 3.649, 10.662], [5.723, 0.973, 8.142], [7.63, 10.499, 11.126], [2.576, 10.553, 9.842], [6.803, 7.678, 8.214], [1.872, 5.429, 5.388], [10.202, 9.527, 8.845], [5.679, 7.827, 7.045], [2.272, 5.659, 13.063], [5.149, 3.364, 6.114], [10.038, 2.383, 5.721], [9.385, 9.998, 7.564], [8.171, 4.303, 7.542], [5.798, 0.552, 6.559], [4.004, 2.32, 9.886], [9.48, 3.697, 8.29], [8.848, 3.365, 5.181], [0.304, 4.026, 12.278], [4.233, 8.568, 6.85], [7.877, 9.067, 10.423], [9.395, 3.29, 9.876], [7.244, 10.468, 6.18], [8.555, 5.945, 5.41], [9.135, 7.288, 6.13], [1.113, 2.161, 10.825], [5.316, 2.344, 8.899], [8.223, 7.359, 7.488], [0.26, 7.228, 6.307], [1.817, 6.752, 6.343], [8.934, 8.699, 5.328], [8.3, 0.678, 12.454], [0.565, 1.476, 22.844], [4.828, 4.978, 19.082], [3.159, 3.226, 21.759], [9.987, 8.443, 19.163], [8.408, 6.726, 21.735], [3.446, 3.322, 19.669], [2.043, 4.974, 21.463], [5.892, 10.023, 18.946], [7.288, 4.976, 21.451], [10.103, 1.432, 19.223], [4.53, 3.23, 23.232], [6.972, 10.22, 23.269], [5.824, 1.474, 22.855], [8.689, 10.267, 19.556], [3.16, 6.727, 21.756], [6.68, 2.936, 14.247], [8.406, 10.225, 21.734], [1.716, 3.223, 23.28], [8.743, 8.431, 17.536], [0.842, 4.653, 17.546], [3.009, 10.363, 15.852], [5.825, 4.975, 22.852], [9.774, 3.225, 23.21], [0.569, 4.973, 22.846], [6.228, 1.612, 17.491], [8.696, 4.899, 17.622], [0.965, 1.56, 17.398], [4.569, 1.482, 21.273], [4.57, 8.476, 21.272], [6.973, 6.726, 23.266], [1.715, 6.726, 23.272], [3.405, 10.211, 19.595], [7.289, 8.475, 21.448], [9.817, 1.479, 21.254], [0.83, 8.678, 17.15], [8.645, 3.24, 19.602], [9.817, 8.48, 21.256], [3.495, 4.664, 17.503], [3.511, 6.854, 15.31], [5.826, 8.473, 22.85], [2.28, 10.328, 17.813], [6.973, 3.227, 23.268], [0.568, 8.477, 22.843], [3.446, 6.658, 19.58], [3.158, 10.229, 21.755], [4.529, 10.229, 23.227], [8.068, 3.05, 15.65], [1.714, 10.226, 23.276], [4.716, 8.427, 19.248], [8.639, 6.732, 19.58], [4.946, 1.452, 19.102], [5.968, 3.295, 19.348], [9.776, 6.727, 23.21], [4.529, 6.727, 23.232], [8.875, 1.685, 17.655], [4.199, 8.676, 15.505], [5.867, 6.846, 18.828], [2.116, 3.181, 18.142], [6.316, 5.07, 14.376], [9.996, 4.972, 19.143], [8.406, 3.226, 21.736], [7.432, 3.267, 17.825], [2.041, 1.478, 21.46], [9.817, 4.974, 21.258], [3.602, 8.604, 17.558], [2.044, 8.479, 21.462], [4.567, 4.98, 21.273], [3.447, 1.566, 17.804], [9.773, 10.231, 23.209], [7.288, 1.475, 21.457], [6.124, 8.135, 15.671], [9.876, 8.62, 15.727], [1.393, 10.298, 12.057], [3.114, 7.543, 12.503], [4.447, 4.794, 15.508], [6.949, 7.055, 13.913], [3.133, 1.233, 14.052], [7.601, 10.394, 17.562], [3.971, 9.256, 13.634], [9.975, 1.934, 15.719], [1.865, 3.395, 14.5], [9.213, 1.981, 12.089], [7.477, 6.617, 17.351], [4.838, 2.701, 14.857], [9.35, 9.985, 12.864], [7.348, 1.045, 13.676], [6.025, 4.785, 17.209], [2.097, 6.632, 17.485], [9.099, 10.38, 15.735], [0.602, 6.768, 19.194], [0.724, 10.192, 19.213], [8.667, 7.138, 15.174]]}, "notes_on_the_results": {"known_limit": "Where our DFT code holds a lanthanide's 4f shell in the core, it uses pslibrary's PAW files with an added f projector. That projector was set by agreement with VASP, so a repeat in VASP isn't wholly independent. "}, "run_times": ["melt and quench of 2 cells with the learned potential PET-MAD, 64 runs (164 atoms): 2,496 to 7,906 s each on 4 vCPUs (AMD EPYC, Intel Xeon).", "r²SCAN relaxation in our DFT code, 128 runs (164 atoms): 144 to 1,318 s each on 16 vCPUs (AMD EPYC, Intel Xeon).", "HSE06 single point in our DFT code, 4 runs (164 atoms): 440 to 667 s each on 16 vCPUs (AMD EPYC)."]}